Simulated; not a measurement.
{"formula": "NiSn4", "space_group": "P4/mmm", "property": "optical response and colour of a metal", "method": {"name": "r²SCAN", "program": "dft", "known_error": "In our tests on 21 metals, its reflectance near 633 nm missed the measured one by 4 percentage points in the median, but by 19 to 28 in copper, TiN and AuAl₂, and in an earlier test by 38 in VN."}, "notes": ["The spectrum is that of independent particles, without local fields or spin–orbit coupling. The free electrons' damping isn't calculated, but taken as 0.1 eV. The transitions between bands are smeared by 0.1 eV, and their lifetimes, which would smooth peaks and dips, are left out.", "A reflectance is a flat surface's at normal incidence, and the colour is that of its mirror reflection in daylight. They and ε are means over polarisations. The film is free-standing and has that mean ε, and the sunlight is AM1.5G. The sphere is far smaller than the wavelength, and a value for a range is a mean over photon energy.", "The lowest plasmon is taken as the first energy at which ε₁ rises through zero with an ε₂ under 2, or under 5 if that zero is sharp. The strongest peak of energy loss can lie far higher. Over 8 eV ε₁ often grazes zero, so the plasmon can be many eV wide, and another zero could have counted. Its energy hasn't been tested against measurement.", "The remaining notes are on the crystal's structure and ground state.", "r²SCAN puts grey tin, the reference for Sn, about 0.1 eV per atom too far below white tin, the metal (against the real difference in Mehl et al., arXiv:2010.07168). So a metal's formation energy can be about 0.1 eV too high for each Sn atom, as our fit to measured intermetallics also finds, with a wide scatter. That changes its energy above the hull only where elemental Sn is a competing phase."], "caution": "The crystal's structure or ground state is in some doubt; see the notes after the results.", "structure": {"cell": {"a": 4.384, "c": 6.157}, "sites": [["Ni", "1a", 0, 0, 0], ["Sn", "4i", 0, 0.5, 0.2564]], "relaxed_in": "r²SCAN", "starting_structure": "a calculated one, made by putting other elements into a structure from the Materials Project or the Crystallography Open Database and relaxing it with the learned potential PET-OMat"}, "values": {"unscreened_plasma_energy_of_free_electrons_eV": 7.02, "least_unscreened_plasma_energy_over_polarisations_eV": 6.83, "polarisation_of_plasmon_and_onset": "none, as they are those of the mean ε", "lowest_plasmon_eV": 14.02, "interband_onset_eV": null, "reflectance_percent": {"450 nm": 68, "550 nm": 69, "633 nm": 74, "650 nm": 74}, "permittivity_at_633_nm": {"ε1": -20, "ε2": 24}, "interband_ε2": {"0.5 eV": 70, "0.75 eV": 57, "1 eV": 35, "1.25 eV": 42, "1.5 eV": 37, "2 eV": 22, "3 eV": 13, "5 eV": 4.6}, "plasmonic_quality_−ε1/ε2_at_633_nm": 0.81, "colour_CIELAB": {"L*": 87, "a*": 2, "b*": 2, "C*": 2}, "sunlight_absorbed_by_an_opaque_piece_percent": 26, "daylight_through_a_10_nm_film_percent": 18, "width_of_hyperbolic_range_eV": 0.0, "absorption_of_a_small_sphere_in_water_um2_per_um3": {"400 to 700 nm": 11, "700 to 1350 nm": 3.1}, "mean_interband_ε2_from_800_to_2500_nm": 47}, "ground_state": {"method": "r²SCAN", "program": "dft", "energy_above_hull_meV_per_atom": 88, "magnetic_order": "none"}, "notes_on_the_results": {"notes": ["The free electrons' plasma energy is 7.02 eV (7.1 across c and 6.8 along c). With the transitions between bands, the lowest plasmon lies at 14.02 eV, where the mean ε₁ rises through zero and ε₂, with the free electrons' part, is 0.32.", "The mean ε₂ of the transitions between bands is already over 1 at 0.3 eV, the lowest energy that is looked at, so no onset is given. A clear window, in which it stays under 1 just above the plasmon, is looked for only where the plasmon lies under 5 eV.", "At 633 nm, depending on the polarisation, it reflects 71% across c and 80% along c, a contrast of 9 points.", "The absorption of a small sphere of it in water has no strong, clear peak between 0.5 and 5 eV, but rises to 103 μm² per μm³ by 5 eV. The sphere's plasmon needs ε₁ near −3.5 and a small ε₂.", "The remaining notes are on the crystal's structure and ground state.", "The crystal's relaxation moved far from the starting structure.", "The crystal's relaxation began in space group P4/nbm with 10 atoms in the primitive cell, and ended within 0.03 Å of the higher symmetry of space group P4/mmm."]}, "run_times": {"this_property": ["r²SCAN single point with independent-particle optics (5 atoms, 490 k-points, 245-point k-mesh for the optics, 78 bands, k·p interpolation between the k-points): 47 s on 4 vCPUs (AMD EPYC)."]}}